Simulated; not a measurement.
{"formula": "Li2CrTi2S6", "space_group": "C2/m", "property": "a calculation that gave no result", "of": {"calculation": "a fit to the energies of spin orders", "settings": {"transition": "Néel"}}, "method": {"name": "a fit to the energies of spin orders, for the crystal as relaxed in r²SCAN", "program": "The DFT code for the ground state"}, "notes": ["The remaining notes are on the crystal's structure and ground state.", "r²SCAN can choose the wrong magnetic order, or give one to a crystal that really has none."], "caution": "The crystal's structure or ground state is in some doubt; see the notes after the results.", "structure": {"cell": {"a": 5.992, "b": 10.457, "c": 6.404, "beta": 107.01}, "sites": [["Li", "4g", 0, 0.1731, 0], ["Cr", "2c", 0, 0, 0.5], ["Ti", "4h", 0, 0.3455, 0.5], ["S", "4i", 0.2489, 0, 0.2626], ["S", "8j", 0.2335, 0.1663, 0.7223]], "relaxed_in": "r²SCAN", "starting_structure": "a calculated one from the Alexandria database"}, "ground_state": {"method": "r²SCAN", "program": "dft", "energy_above_hull_meV_per_atom": 20, "magnetic_order": "antiferromagnetic"}, "notes_on_the_results": {"notes": ["The calculation in r²SCAN gave no ordering temperature. The couplings were to be fitted to the energies of collinear orders. 16 runs were made, in cells of up to 22 atoms, of which 5 are left out, for moments that changed their sizes or directions. The k-meshes have 48 to 96 points. That leaves too few to fix the couplings, so there are no values. Spins that turn over or change size with their order don't follow a Heisenberg model.", "The remaining notes are on the crystal's structure and ground state.", "Calculated moments can open a gap as narrow as this crystal's in one that is really a metal, as r²SCAN's do in TaSe₂, though a real gap may also be wider."]}, "run_times": {"this_calculation": ["r²SCAN single point, 13 runs (22 atoms, spin-polarised): from 11 s (48 k-points) to 98 s (60 k-points) on 16 vCPUs (Intel Xeon), summing to 4.8 min.", "r²SCAN single point, 3 runs (11 atoms, 96 k-points, spin-polarised): 29 to 49 s each on 4 vCPUs (Intel Xeon), summing to 1.8 min.", "Together these used 84 vCPU-minutes."]}}